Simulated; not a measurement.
{"series": "the step Si–Si + H₂O → Si–OH + H–Si, at the O vacancy of amorphous SiO₂ in a stack of amorphous La₂O₃ on amorphous SiO₂, by its depth at interface 1, amorphous La₂O₃ under amorphous SiO₂", "what_changes": "its depth, and with it the local bonds and strain, which differ from site to site", "about": "These values are gathered from the members' own records, and the series may have further members that aren't given here. A pair of members is compared in the methods that have both. The methods disagree on it if two put it in opposite orders, each by more than any stated margin, and it's otherwise too close to tell if one is within that margin. Signs are counted likewise. A percentage is null where the mean size is within the margin. Agreement between methods doesn't show that they're right.", "quantities": [{"quantity": "the barrier from the start, in eV", "methods_and_checks": ["Plane-wave PAW DFT, with waves that fade out about a cutoff of 510 eV and end at 561, the one k-point (¼, ¼, ¼) and 0.01 eV of Gaussian smearing. A learned potential proposed each route, and r²SCAN and HSE06 each relaxed its ends and its elastic band, unless a member's note says otherwise. The other hybrids are single points on HSE06's path, and the other functionals on r²SCAN's. Each member has its own lowest route, so the partner atoms can differ, as well as what the series changes. A route has a start and an end. Each is this route's own local minimum, with the reactants or the products side by side, and their lowest form can lie well under it. A site alone was relaxed once from the clean stack's structure, with no search for lower forms. Against 10 measured activation energies of H₂'s reaction with dangling bonds and of the H's loss, with zero-point terms, HSE06 was 0.35 eV off on average (16% of their size). That missed our marks, but beat predicting no change between like cases. The others' mean misses were: HISS 0.36 eV (17%), r²SCAN 0.39 eV (18%). At the Si and Ge of a channel, its barriers counted from H₂ in the gas were on average 0.33 eV too low (21%), and its energies to free an H atom 0.48 eV too high (18%). Some of the measured barriers count from H₂ dissolved in the oxide, which could move that first error by 0.1 eV (6%) either way. Those are all in Si, SiGe, SiC or SiO₂, and no other material's, passivant's or step's energy was checked."], "members": [{"member": "at a depth of 1.2 Å (O38, which was bonded to four O)", "note": "In r²SCAN another route's start, with the reactants placed otherwise, lies 0.05 eV under this one's, so the barrier from there is that much higher."}, {"member": "at a depth of 5.9 Å (O179, which was bonded to four O)", "note": "The two paths differ in whether La9–O143 changes, so some of the functionals' spread may come from that.", "HSE06": 1.2, "HISS": 1.32, "r²SCAN": 1.12, "r²SCAN+rVV10": 1.11, "RPBE": 1.23}]}, {"quantity": "the reverse barrier, in eV", "methods_and_checks": ["Plane-wave PAW DFT, with waves that fade out about a cutoff of 510 eV and end at 561, the one k-point (¼, ¼, ¼) and 0.01 eV of Gaussian smearing. A learned potential proposed each route, and r²SCAN and HSE06 each relaxed its ends and its elastic band, unless a member's note says otherwise. The other hybrids are single points on HSE06's path, and the other functionals on r²SCAN's. Each member has its own lowest route, so the partner atoms can differ, as well as what the series changes. A route has a start and an end. Each is this route's own local minimum, with the reactants or the products side by side, and their lowest form can lie well under it. A site alone was relaxed once from the clean stack's structure, with no search for lower forms. Against 10 measured activation energies of H₂'s reaction with dangling bonds and of the H's loss, with zero-point terms, HSE06 was 0.35 eV off on average (16% of their size). That missed our marks, but beat predicting no change between like cases. The others' mean misses were: HISS 0.36 eV (17%), r²SCAN 0.39 eV (18%). At the Si and Ge of a channel, its barriers counted from H₂ in the gas were on average 0.33 eV too low (21%), and its energies to free an H atom 0.48 eV too high (18%). Some of the measured barriers count from H₂ dissolved in the oxide, which could move that first error by 0.1 eV (6%) either way. Those are all in Si, SiGe, SiC or SiO₂, and no other material's, passivant's or step's energy was checked."], "members": [{"member": "at a depth of 1.2 Å (O38, which was bonded to four O)", "note": "In r²SCAN another route's start, with the reactants placed otherwise, lies 0.05 eV under this one's, so the barrier from there is that much higher.", "HSE06": 3.14, "HISS": 3.48, "r²SCAN": 3.12, "r²SCAN+rVV10": 3.12, "RPBE": 2.67}, {"member": "at a depth of 5.9 Å (O179, which was bonded to four O)", "note": "The two paths differ in whether La9–O143 changes, so some of the functionals' spread may come from that.", "HSE06": 2.25, "HISS": 2.51, "r²SCAN": 2.37, "r²SCAN+rVV10": 2.35, "RPBE": 2.16}], "agreement": {"margin": 0.05, "all methods": {"on_each_member's_sign": {"agree": 2, "disagree": 0}, "on_each_pair's_order": {"agree": 1, "disagree": 0}}, "HISS against HSE06": {"on_each_member's_sign": {"agree": 2, "disagree": 0}, "on_each_pair's_order": {"agree": 1, "disagree": 0}, "mean_difference": 0.3, "mean_absolute_difference_as_percent_of_the_mean_size": 11.1, "mean_absolute_difference_in_changes_between_members_as_percent_of_their_mean_size": 9.0}, "r²SCAN against HSE06": {"on_each_member's_sign": {"agree": 2, "disagree": 0}, "on_each_pair's_order": {"agree": 1, "disagree": 0}, "mean_difference": 0.05, "mean_absolute_difference_as_percent_of_the_mean_size": 2.6, "mean_absolute_difference_in_changes_between_members_as_percent_of_their_mean_size": 15.7}, "r²SCAN+rVV10 against HSE06": {"on_each_member's_sign": {"agree": 2, "disagree": 0}, "on_each_pair's_order": {"agree": 1, "disagree": 0}, "mean_difference": 0.04, "mean_absolute_difference_as_percent_of_the_mean_size": 2.2, "mean_absolute_difference_in_changes_between_members_as_percent_of_their_mean_size": 13.5}, "RPBE against HSE06": {"on_each_member's_sign": {"agree": 2, "disagree": 0}, "on_each_pair's_order": {"agree": 1, "disagree": 0}, "mean_difference": -0.28, "mean_absolute_difference_as_percent_of_the_mean_size": 10.4, "mean_absolute_difference_in_changes_between_members_as_percent_of_their_mean_size": 42.7}}}, {"quantity": "the reaction energy, in eV", "methods_and_checks": ["Plane-wave PAW DFT, with waves that fade out about a cutoff of 510 eV and end at 561, the one k-point (¼, ¼, ¼) and 0.01 eV of Gaussian smearing. A learned potential proposed each route, and r²SCAN and HSE06 each relaxed its ends and its elastic band, unless a member's note says otherwise. The other hybrids are single points on HSE06's path, and the other functionals on r²SCAN's. Each member has its own lowest route, so the partner atoms can differ, as well as what the series changes. A route has a start and an end. Each is this route's own local minimum, with the reactants or the products side by side, and their lowest form can lie well under it. A site alone was relaxed once from the clean stack's structure, with no search for lower forms. Against 10 measured activation energies of H₂'s reaction with dangling bonds and of the H's loss, with zero-point terms, HSE06 was 0.35 eV off on average (16% of their size). That missed our marks, but beat predicting no change between like cases. The others' mean misses were: HISS 0.36 eV (17%), r²SCAN 0.39 eV (18%). At the Si and Ge of a channel, its barriers counted from H₂ in the gas were on average 0.33 eV too low (21%), and its energies to free an H atom 0.48 eV too high (18%). Some of the measured barriers count from H₂ dissolved in the oxide, which could move that first error by 0.1 eV (6%) either way. Those are all in Si, SiGe, SiC or SiO₂, and no other material's, passivant's or step's energy was checked."], "members": [{"member": "at a depth of 1.2 Å (O38, which was bonded to four O)", "note": "In r²SCAN another route's start, with the reactants placed otherwise, lies 0.05 eV under this one's, so the barrier from there is that much higher.", "HSE06": -1.43, "r²SCAN": -1.49, "r²SCAN+rVV10": -1.48, "RPBE": -0.97}, {"member": "at a depth of 5.9 Å (O179, which was bonded to four O)", "note": "The two paths differ in whether La9–O143 changes, so some of the functionals' spread may come from that.", "HSE06": -1.05, "HISS": -1.19, "r²SCAN": -1.24, "r²SCAN+rVV10": -1.25, "RPBE": -0.94}]}, {"quantity": "the top's height over the separated reactants, with the site neutral, any molecule in the gas and any carrier at the band edge of amorphous La₂O₃, in eV", "methods_and_checks": ["Plane-wave PAW DFT, with waves that fade out about a cutoff of 510 eV and end at 561, the one k-point (¼, ¼, ¼) and 0.01 eV of Gaussian smearing. A learned potential proposed each route, and r²SCAN and HSE06 each relaxed its ends and its elastic band, unless a member's note says otherwise. The other hybrids are single points on HSE06's path, and the other functionals on r²SCAN's. Each member has its own lowest route, so the partner atoms can differ, as well as what the series changes. A route has a start and an end. Each is this route's own local minimum, with the reactants or the products side by side, and their lowest form can lie well under it. A site alone was relaxed once from the clean stack's structure, with no search for lower forms. Against 10 measured activation energies of H₂'s reaction with dangling bonds and of the H's loss, with zero-point terms, HSE06 was 0.35 eV off on average (16% of their size). That missed our marks, but beat predicting no change between like cases. The others' mean misses were: HISS 0.36 eV (17%), r²SCAN 0.39 eV (18%). At the Si and Ge of a channel, its barriers counted from H₂ in the gas were on average 0.33 eV too low (21%), and its energies to free an H atom 0.48 eV too high (18%). Some of the measured barriers count from H₂ dissolved in the oxide, which could move that first error by 0.1 eV (6%) either way. Those are all in Si, SiGe, SiC or SiO₂, and no other material's, passivant's or step's energy was checked."], "members": [{"member": "at a depth of 1.2 Å (O38, which was bonded to four O)", "note": "In r²SCAN another route's start, with the reactants placed otherwise, lies 0.05 eV under this one's, so the barrier from there is that much higher."}, {"member": "at a depth of 5.9 Å (O179, which was bonded to four O)", "note": "The two paths differ in whether La9–O143 changes, so some of the functionals' spread may come from that.", "HSE06": 0.92, "HISS": 1.0, "r²SCAN": 0.7, "r²SCAN+rVV10": 0.52, "RPBE": 1.16}]}]}